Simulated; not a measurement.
{"formula": "InSnTe3", "space_group": "P-31m", "property": "spin–orbit splittings at the band edges", "method": {"name": "r²SCAN with spin–orbit coupling", "program": "dft", "known_error": "In our tests on 11 semiconductors with no atom heavier than tellurium, r²SCAN's split-off energies were typically 5% under the measured ones (in Carrier and Wei, arXiv:cond-mat/0403409), while its gaps are usually too narrow, and its spin splittings have had only one test against measurement (Sakano et al., arXiv:1205.3005)."}, "notes": ["The bands, and so the gap, were made self-consistent with spin–orbit coupling, with no atom moved.", "The crystal has an inversion, which with time reversal keeps every level twofold, so no band's spins are split."], "caution": "The crystal's structure or ground state is in some doubt; see the notes after the results.", "structure": {"cell": {"a": 7.329, "c": 7.404}, "sites": [["In", "2c", "1/3", "2/3", 0], ["Sn", "2e", 0, 0, 0.185], ["Te", "6k", 0.3675, 0, 0.2613]], "relaxed_in": "r²SCAN+rVV10", "starting_structure": "a guess, made by putting other elements into another crystal's structure, and relaxing or resizing it with learned potentials"}, "values": {"r²SCAN_gap_without_the_coupling_eV": 0.47, "r²SCAN_gap_with_the_coupling_eV": 0.41, "valence_top_at": "A", "conduction_bottom_at": "Γ", "valence_spin_splitting_meV": 0, "valence_spin_splitting_coefficient_α_eV_Å": 0, "conduction_spin_splitting_meV": 0, "conduction_spin_splitting_coefficient_α_eV_Å": 0}, "ground_state": {"method": "r²SCAN+rVV10", "program": "dft", "energy_above_hull_meV_per_atom": 65, "magnetic_order": "none"}, "notes_on_the_results": {"notes": ["Without the coupling, neither edge is a threefold level that lies clear of the other bands, so no split-off energy is given.", "The remaining notes are on the crystal's structure and ground state.", "In r²SCAN+rVV10, a gap as narrow as this crystal's is often half the real one, or less."]}, "run_times": {"this_property": ["r²SCAN single point, 2 runs (10 atoms): 8 s (48 k-points) and 14 s (5×5×5 k-mesh) on 4 vCPUs (Intel Xeon).", "r²SCAN single point with band energies (10 atoms, 81 k-points, bands at 70 k-points): 16 s on 16 vCPUs (Intel Xeon).", "r²SCAN single point with band energies, 2 runs (10 atoms, 81 k-points): 17 s (bands at 15 k-points) and 19 s (bands at 25 k-points) on 4 vCPUs (Intel Xeon).", "r²SCAN+SOC single point with band energies (10 atoms, 4×4×4 k-mesh, with a search for the band edges over many further k-points): 18 s on 16 vCPUs (Intel Xeon).", "Together these used 13 vCPU-minutes."]}}